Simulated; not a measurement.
{"formula": "C12H11Br2CuN3", "space_group": "P2_1", "property": "refractive index and optical absorption", "method": {"name": "r²SCAN+rVV10 by independent particles, moved to HSE06's gap, without excitons, local fields, phonons or spin–orbit coupling", "program": "dft", "known_error": "We have no test on magnets, and in our tests on 54 other crystals with direct gaps over 1.2 eV, it missed the refractive index measured below the gap by 3% on average."}, "notes": ["In a magnet one shift for all transitions is crude, and those within an ion's own shell, which colour many such crystals, are missing. Local fields would lower the index and the absorption most for light polarised perpendicular to its chains.", "The onsets share the error of HSE06's gap. In our tests on 44 magnetic insulators of 3d metals, HSE06 missed the measured gap, mostly an edge of absorption, by 0.7 eV on average, and was usually too wide.", "Coordinates of k are in the reciprocal axes of the conventional cell.", "The remaining notes are on the crystal's structure and ground state.", "r²SCAN binds monovalent Cu in halides too weakly against divalent Cu and the metal, by 0.3 to 0.5 eV for each Cu atom in our tests against measurement. So it makes the real CuCl, CuBr and CuI unstable, and halides with less Cu too stable.", "Without a U, the gap in r²SCAN+rVV10 of a compound with moments on an open d shell can be several times too narrow.", "r²SCAN+rVV10 can choose the wrong magnetic order, or give one to a crystal that really has none."], "caution": "Some of these results are doubtful; see the notes after them.", "structure": {"cell": {"a": 8.812, "b": 6.471, "c": 11.109, "beta": 90.22}, "sites": [["Cu", "2a", 0.1254, -0.0047, 0.4403], ["C", "2a", 0.0234, 0.6361, 0.9207], ["C", "2a", 0.0652, 0.1174, 0.1829], ["C", "2a", 0.1314, 0.4472, 0.7209], ["C", "2a", 0.1708, 0.562, 0.9226], ["C", "2a", 0.223, 0.2026, 0.1827], ["C", "2a", 0.2251, 0.4633, 0.8208], ["C", "2a", 0.2461, 0.9686, 0.7028], ["C", "2a", 0.343, 0.054, 0.2309], ["C", "2a", 0.3903, 0.9981, 0.7533], ["C", "2a", 0.4056, 0.0345, 0.5565], ["C", "2a", 0.4382, 0.0545, 0.4323], ["C", "2a", 0.4933, 0.0419, 0.6616], ["N", "2a", 0.0099, 0.0252, 0.2827], ["N", "2a", 0.2566, 0.9916, 0.5831], ["N", "2a", 0.3254, 0.0308, 0.3587], ["H", "2a", 0.0251, 0.2098, 0.0008], ["H", "2a", 0.1396, 0.9379, 0.7469], ["H", "2a", 0.1695, 0.3711, 0.6398], ["H", "2a", 0.2259, 0.3434, 0.2374], ["H", "2a", 0.2415, 0.5795, 1.002], ["H", "2a", 0.2518, 0.2447, 0.0906], ["H", "2a", 0.3376, 0.3967, 0.8176], ["H", "2a", 0.3305, 0.9025, 0.1871], ["H", "2a", 0.3866, 0.5732, 0.3321], ["H", "2a", 0.4559, 0.1146, 0.2096], ["H", "2a", 0.4473, 0.5881, 0.5993], ["Br", "2a", 0.0997, 0.5606, 0.4327], ["Br", "2a", 0.4339, 0.9902, 0.9197]], "relaxed_in": "r²SCAN+rVV10", "starting_structure": "a measured one from the Crystallography Open Database"}, "values": {"refractive_index_at_long_wavelengths": 1.85, "electronic_permittivity": 3.43, "refractive_index_at_589_nm": 1.91, "refractive_index_at_589_nm_by_polarisation": {"along b": 1.69, "at 5° from a": 1.92, "nearly perpendicular to the ab plane": 2.11}, "birefringence_at_long_wavelengths": 0.369, "birefringence_at_589_nm": 0.425, "abbe_number": null, "onset_of_direct_absorption_at_1_per_μm_eV": 3.04, "onset_above_band_gap_eV": 0.32, "onset_of_direct_absorption_at_10_per_μm_eV": 4.03, "direct_absorption_at_589_nm_per_μm": 0, "efficiency_of_an_ideal_solar_cell_0.5_μm_thick_by_direct_absorption_percent": 2.6}, "ground_state": {"method": "r²SCAN+rVV10", "program": "dft", "energy_above_hull_meV_per_atom": 281, "magnetic_order": "ferromagnetic", "kind_of_order_is_decided_in_this_method": false}, "notes_on_the_results": {"notes": ["Every transition is moved up by 1.32 eV, which makes the least direct gap 2.75 eV, as in HSE06. The band gap in HSE06 is 2.71 eV, and without phonons nothing is absorbed between the two.", "The transition across r²SCAN+rVV10's least direct gap, at the zone-boundary point k = (0.5, 0, 0), is forbidden or nearly so: its Kane energy 2|p|²/m is under 0.01 eV. The first transition at that point whose mean Kane energy is 1 eV or more lies 1.63 eV higher.", "Some polarisation reaches 1 per μm at 2.99 eV, but from 3.29 to 3.54 eV none does, and only at 3.98 eV do they all. The first polarisation lies along b and the last along b, 0° apart. In between, the strongest absorption falls back to 0.14 per μm, at 3.34 eV.", "Up to 10 eV, the mean ε₂, smoothed by 0.1 eV, has 5 peaks, of which the lowest in energy and the most prominent are 4.1 at 4.5 eV, 2.1 at 5.1 eV, 3.4 at 6.0 eV and 3.1 at 7.0 eV.", "The mean index rises by 0.0524 from 656 to 486 nm, for an Abbe number of 17.4, which doesn't count, since the crystal absorbs at or near those wavelengths.", "Sunlight (AM1.5G) offers 3.9 mA/cm² above the band gap of 2.71 eV, of which a film 500 nm thick on a mirror, with no reflection at its front, absorbs 1.2. With only the radiative loss of a perfect absorber with that gap, a film's efficiency would be 2.6%.", "A weaker band lies below the main absorption, and the onset at 1 per μm may be either's.", "The remaining notes are on the crystal's structure and ground state.", "The magnetic order is undecided, since the lowest states are too close to rank with confidence."]}, "run_times": {"this_property": ["HSE06 single point with band energies (58 atoms, 18 k-points, bands at 6 k-points, spin-polarised): 1.9 min on 32 vCPUs (AMD EPYC).", "r²SCAN+rVV10 single point with independent-particle optics, 2 runs (58 atoms, 72 k-points, spin-polarised): 3.0 min (1 k-point for the optics, 71 empty bands) and 43 min (148 empty bands, k·p interpolation between the k-points) on 16 vCPUs (AMD EPYC).", "Together these used 13 vCPU-hours."]}}